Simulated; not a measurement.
{"material": "amorphous SiO₂/largely crystalline HfO₂ with an oxide layer of Sc, at 10.9×10¹⁴ cations/cm²", "family": "thinner and thicker dipole layers between amorphous silica and largely crystalline hafnia", "design": {"dopant": "Sc", "codopant": null, "share": 50, "cations": 12}, "added_cations_1e14_per_cm2": {"Sc": 10.88}, "method": "Learned potentials made this structure. NEP89 quenched the two films, and PET-MAD relaxed them, and then, with every mass set to 25 u, melted the middle of the stack at 5000 K, held it at 3200 K for 4.5 ps, cooled it to 1400 K in 9 ps and then to 100 K, and relaxed it. r²SCAN at 500 eV (PAW, Γ point, dipole correction) then relaxed it for up to 12 steps, towards 0.12 eV/Å. Atoms tagged 0 stayed where the potentials put them, and those tagged 2 moved as one body. The undoped stacks' and crystalline oxides' values were calculated beforehand in the DFT code, with the same PAW files. A threshold shift is the vacuum step of a blank, which is the same stack with a layer of HfO₂, less this stack's. The blank's layer has as many cations as this one. What HSE06 adds to the blank is taken from a blank with eight. No cell was tested for whether bonds still join the silica to the hafnia.", "check_against_measurements": "At this dose the method failed its check. With La, Al and Y, mean shifts from the blank were 0.37 V off, where predicting no shift gives 0.29, though the three came out in the measured order. From the stack with no layer, which wasn't the check's zero, they were 0.20 V off. The measured values were interpolated or scaled from other doses, and the other elements and quantities are unchecked at this one. Measured with Sc alone, in other stacks: −0.05 V for a whole film of its oxide, with fixed charge taken out (Adachi et al., ECS Transactions 11(4), 157, 2007).", "limits": "There is no silicon channel, gate metal or fixed charge, and the layer was put at the interface by hand. The potentials have no explicit long-range electrostatics. PET-MAD's energies favour large dipoles more than r²SCAN's do, so it probably exaggerates differences between layers. The slab's free faces can set its gap. The melt's height is fixed by an assumed volume for each oxide, which the added thickness mostly repeats.", "note": "This is one small glass. Its step scatters from glass to glass by 0.6 to 1.2 V, depending on the layer, so only the mean of many is a prediction. A state's shares are as the DFT code divides it among the atoms, and another division would give other shares.", "zero_of_the_shifts": "The blank only adds HfO₂ to HfO₂, which should shift nothing, yet its vacuum step lies 0.41 ± 0.05 V from that of the stack with no layer, for an unknown cause. So the zero of these shifts is unsure by about that much, and those from the blank were mostly more negative than the measured ones. This layer's mean shift is negative from the blank and positive from the stack with no layer, so the calculation doesn't show which way it moves a threshold.", "threshold_shift_of_all_cells_V": {"mean": -0.152, "standard_error": 0.078, "cells": 127, "mean_from_the_stack_with_no_layer": 0.263}, "r2SCAN": {"vacuum_step_hafnia_less_silica_eV": -0.57, "slab_gap_eV": 2.947, "highest_filled_state_shares": {"O": 0.94, "Si": 0.01, "Hf": 0.0, "Sc": 0.05}, "lowest_empty_state_shares": {"O": 0.51, "Si": 0.46, "Hf": 0.0, "Sc": 0.03}, "threshold_shift_V": -1.708, "largest_force_left_eV_per_angstrom": 0.259, "dopants": {"Sc": {"effective_coordination_number": 4.74, "oxygen_bond_angstrom": 2.055, "share_of_its_oxygens_on_Si": 0.47, "share_of_its_oxygens_on_Hf": 0.35}}, "Si_O_Si_bridges": 39, "oxygens_on_one_Si": 17, "O_O_bonds": 0}, "structure_from_the_learned_potentials": {"cell_angstrom": [10.5, 10.5, 30.0], "elements": "O O O Si O O Si O O Si Si Si O O Si Si O Si O Si O Si Si Si O O Si O Si O O O Si Si O O Si O O Si O O Si O O O O O O O O O O Si O Si Si O O Si O O O O O O O O Si O O O O Hf Hf O O O O O O O O Hf Hf O O Hf O O O Hf O O O O Hf Hf O O O O Hf O Hf O O O Hf O Hf Hf O O O O O Hf Hf Hf O O O Hf Hf O O Hf O Hf O O O Hf O Hf O O O O Hf O Hf O O O Sc O Sc O Sc Sc O O O Sc O O O Sc O O O Sc O Sc O O O Sc O Sc Sc Sc", "tags": "011011110011110001000010000011011101011110111101000011001110011110001010212112212221211212111111112222111222212212111221122122111222221121122211111111111111111111111111111111", "positions_angstrom": [[9.99, 1.163, 5.505], [6.689, 1.403, 11.202], [5.182, 9.406, 10.834], [6.334, 0.602, 7.295], [10.43, 8.283, 9.43], [8.038, 5.763, 14.054], [9.373, 3.9, 17.478], [0.338, 9.183, 11.612], [8.33, 4.993, 7.997], [7.31, 4.896, 9.262], [10.413, 1.669, 9.438], [4.123, 8.486, 9.942], [8.259, 9.717, 10.805], [0.511, 2.421, 10.77], [10.016, 8.405, 7.886], [2.273, 7.023, 7.115], [2.165, 5.665, 6.217], [7.62, 7.163, 13.448], [5.89, 4.426, 8.581], [10.462, 2.546, 6.294], [2.137, 4.033, 8.286], [7.879, 7.685, 6.072], [3.655, 4.174, 12.122], [8.198, 4.75, 6.381], [9.816, 9.944, 7.385], [5.176, 10.099, 6.743], [4.969, 8.501, 6.965], [7.59, 0.715, 6.276], [6.202, 2.217, 12.575], [7.822, 5.269, 10.648], [8.616, 7.689, 7.509], [5.065, 3.318, 12.086], [3.1, 5.312, 14.969], [9.236, 9.248, 12.029], [2.608, 6.528, 8.64], [8.77, 3.601, 15.971], [9.007, 10.452, 6.06], [2.435, 3.191, 12.416], [3.33, 4.778, 10.62], [7.594, 0.545, 10.134], [1.779, 0.72, 12.586], [3.49, 7.952, 6.52], [5.156, 8.26, 12.075], [8.904, 7.666, 12.418], [8.808, 1.554, 9.705], [5.7, 1.309, 13.849], [8.546, 9.016, 5.308], [8.205, 3.617, 18.682], [6.987, 0.029, 8.66], [0.841, 7.789, 7.164], [8.214, 6.169, 5.538], [1.482, 3.083, 5.933], [4.764, 9.026, 13.413], [1.192, 2.212, 12.286], [6.249, 7.796, 6.227], [5.566, 3.624, 7.182], [2.204, 5.166, 9.495], [6.413, 7.284, 12.358], [0.734, 0.273, 9.468], [2.477, 4.132, 6.701], [10.492, 2.224, 7.877], [7.44, 2.997, 13.347], [4.107, 7.352, 11.141], [2.574, 9.044, 9.85], [3.623, 5.204, 13.395], [5.664, 2.043, 7.495], [4.088, 3.887, 6.554], [4.992, 8.235, 8.554], [0.999, 9.344, 10.138], [6.736, 4.058, 6.134], [0.748, 5.465, 10.062], [9.41, 3.754, 5.951], [3.538, 0.45, 22.678], [9.095, 0.445, 20.521], [2.125, 5.706, 23.163], [0.027, 7.519, 19.088], [7.84, 7.578, 19.049], [8.746, 2.208, 24.643], [8.748, 9.204, 24.644], [2.34, 5.638, 21.044], [1.01, 0.457, 22.878], [6.261, 3.958, 22.878], [0.688, 9.208, 24.69], [6.428, 5.894, 19.169], [10.042, 0.456, 24.27], [10.193, 2.268, 20.558], [2.423, 3.916, 15.563], [2.126, 9.206, 23.164], [5.197, 0.444, 18.84], [8.747, 5.708, 24.645], [7.655, 9.279, 20.958], [8.969, 3.86, 20.641], [7.595, 2.244, 20.942], [9.608, 8.495, 16.459], [7.658, 5.626, 20.89], [4.961, 9.26, 20.755], [3.86, 7.48, 20.583], [3.948, 3.751, 17.222], [8.789, 7.451, 22.686], [3.496, 9.204, 24.636], [8.79, 0.452, 22.687], [0.688, 2.208, 24.691], [1.235, 9.138, 19.356], [5.266, 7.521, 19.004], [1.165, 5.817, 19.234], [6.262, 0.459, 22.878], [3.536, 3.954, 22.68], [1.008, 3.956, 22.875], [4.789, 7.456, 24.265], [10.192, 5.499, 20.596], [7.378, 9.208, 23.171], [2.124, 2.208, 23.163], [7.789, 0.531, 18.911], [5.936, 2.207, 24.691], [4.913, 5.736, 20.808], [2.5, 7.363, 19.116], [5.618, 2.547, 17.005], [4.789, 0.456, 24.264], [10.042, 3.956, 24.269], [3.894, 0.492, 20.608], [1.825, 9.208, 17.33], [1.011, 7.456, 22.877], [6.263, 7.458, 22.88], [3.788, 4.059, 20.573], [4.789, 3.956, 24.264], [5.936, 5.706, 24.692], [7.296, 8.136, 14.692], [6.437, 9.231, 19.202], [4.395, 5.247, 15.989], [7.376, 2.208, 23.17], [3.494, 2.205, 24.634], [3.496, 5.708, 24.635], [0.689, 5.706, 24.69], [10.042, 7.456, 24.269], [2.535, 0.311, 19.176], [9.124, 7.47, 20.566], [3.538, 7.452, 22.678], [2.444, 2.28, 20.952], [10.412, 0.231, 18.871], [8.787, 3.955, 22.687], [7.377, 5.707, 23.172], [5.936, 9.209, 24.691], [6.339, 2.146, 19.065], [10.274, 0.833, 15.915], [4.972, 2.255, 20.593], [0.064, 2.801, 17.746], [0.276, 0.254, 14.105], [10.191, 9.228, 20.879], [9.096, 4.052, 13.87], [4.394, 9.973, 15.766], [6.89, 2.424, 15.404], [1.264, 1.955, 19.195], [6.884, 9.098, 17.148], [2.64, 4.35, 18.828], [7.035, 5.779, 17.331], [9.8, 5.986, 11.215], [10.197, 5.271, 17.749], [0.165, 2.405, 13.583], [7.549, 0.734, 15.86], [3.164, 0.194, 17.083], [10.234, 4.921, 12.61], [2.325, 0.96, 15.294], [2.095, 6.504, 15.297], [1.06, 8.071, 15.902], [1.504, 9.149, 14.347], [1.165, 2.378, 15.972], [2.424, 9.145, 21.063], [2.654, 2.16, 17.51], [5.263, 4.087, 18.928], [3.173, 10.22, 14.002], [9.063, 10.183, 13.283], [6.212, 9.839, 15.139], [7.869, 7.424, 16.664], [9.018, 10.381, 17.063]]}, "structure_after_r2SCAN": {"cell_angstrom": [10.5, 10.5, 30.0], "elements": "O O O Si O O Si O O Si Si Si O O Si Si O Si O Si O Si Si Si O O Si O Si O O O Si Si O O Si O O Si O O Si O O O O O O O O O O Si O Si Si O O Si O O O O O O O O Si O O O O Hf Hf O O O O O O O O Hf Hf O O Hf O O O Hf O O O O Hf Hf O O O O Hf O Hf O O O Hf O Hf Hf O O O O O Hf Hf Hf O O O Hf Hf O O Hf O Hf O O O Hf O Hf O O O O Hf O Hf O O O Sc O Sc O Sc Sc O O O Sc O O O Sc O O O Sc O Sc O O O Sc O Sc Sc Sc", "tags": "011011110011110001000010000011011101011110111101000011001110011110001010212112212221211212111111112222111222212212111221122122111222221121122211111111111111111111111111111111", "positions_angstrom": [[9.99, 1.163, 5.505], [6.546, 1.417, 10.954], [5.078, 9.444, 10.833], [6.334, 0.602, 7.295], [10.418, 8.327, 9.428], [7.985, 5.474, 13.424], [9.114, 3.978, 17.065], [0.333, 9.244, 11.598], [8.33, 4.993, 7.997], [7.31, 4.896, 9.262], [10.429, 1.694, 9.419], [4.082, 8.494, 9.909], [8.228, 9.738, 10.818], [0.579, 2.538, 10.653], [10.016, 8.405, 7.886], [2.273, 7.023, 7.115], [2.165, 5.665, 6.217], [7.623, 6.981, 13.201], [5.89, 4.426, 8.581], [10.462, 2.546, 6.294], [2.137, 4.033, 8.286], [7.879, 7.685, 6.072], [3.691, 4.269, 11.965], [8.198, 4.75, 6.381], [9.816, 9.944, 7.385], [5.176, 10.099, 6.743], [4.969, 8.501, 6.965], [7.59, 0.715, 6.276], [6.045, 2.251, 12.277], [7.884, 5.169, 10.643], [8.616, 7.689, 7.509], [5.134, 3.517, 11.771], [3.069, 5.361, 14.725], [9.228, 9.226, 12.003], [2.608, 6.528, 8.64], [8.555, 3.425, 15.62], [9.007, 10.452, 6.06], [2.552, 3.219, 12.338], [3.272, 4.854, 10.519], [7.602, 0.548, 10.09], [1.904, 0.76, 12.292], [3.49, 7.952, 6.52], [5.154, 8.22, 11.99], [8.95, 7.621, 12.313], [8.836, 1.561, 9.736], [5.273, 1.421, 13.448], [8.546, 9.016, 5.308], [8.028, 3.565, 18.3], [6.987, 0.029, 8.66], [0.841, 7.789, 7.164], [8.214, 6.169, 5.538], [1.482, 3.083, 5.933], [4.834, 8.879, 13.396], [1.309, 2.257, 12.122], [6.249, 7.796, 6.227], [5.566, 3.624, 7.182], [2.12, 5.189, 9.449], [6.471, 7.313, 12.105], [0.746, 0.307, 9.453], [2.477, 4.132, 6.701], [10.492, 2.224, 7.877], [7.373, 2.755, 13.097], [4.092, 7.331, 11.068], [2.55, 9.052, 9.79], [3.693, 5.324, 13.201], [5.664, 2.043, 7.495], [4.088, 3.887, 6.554], [4.992, 8.235, 8.554], [0.994, 9.381, 10.126], [6.736, 4.058, 6.134], [0.653, 5.491, 9.963], [9.41, 3.754, 5.951], [3.333, 0.409, 22.263], [8.913, 0.395, 20.119], [1.92, 5.666, 22.748], [-0.112, 7.47, 18.691], [7.709, 7.45, 18.74], [8.541, 2.168, 24.228], [8.543, 9.163, 24.229], [2.112, 5.612, 20.614], [0.805, 0.417, 22.463], [6.056, 3.918, 22.463], [0.483, 9.167, 24.275], [6.249, 5.836, 18.816], [9.837, 0.416, 23.855], [9.996, 2.202, 20.195], [2.47, 3.895, 15.207], [1.921, 9.166, 22.749], [5.023, 0.363, 18.455], [8.542, 5.668, 24.23], [7.48, 9.24, 20.56], [8.782, 3.795, 20.24], [7.397, 2.197, 20.541], [9.669, 8.536, 16.12], [7.478, 5.545, 20.532], [4.786, 9.209, 20.386], [3.683, 7.447, 20.175], [3.868, 3.748, 16.873], [8.584, 7.411, 22.271], [3.291, 9.164, 24.221], [8.585, 0.412, 22.272], [0.483, 2.167, 24.276], [1.082, 9.118, 18.929], [5.116, 7.481, 18.628], [1.04, 5.78, 18.794], [6.057, 0.419, 22.463], [3.332, 3.913, 22.265], [0.804, 3.916, 22.46], [4.584, 7.416, 23.85], [10.011, 5.405, 20.083], [7.173, 9.167, 22.756], [1.919, 2.167, 22.748], [7.62, 0.493, 18.514], [5.731, 2.166, 24.276], [4.712, 5.702, 20.432], [2.343, 7.322, 18.686], [5.485, 2.474, 16.659], [4.584, 0.415, 23.849], [9.837, 3.916, 23.854], [3.727, 0.436, 20.224], [1.814, 9.243, 16.988], [0.806, 7.416, 22.462], [6.058, 7.418, 22.465], [3.618, 4.01, 20.175], [4.584, 3.916, 23.849], [5.731, 5.666, 24.277], [7.376, 7.74, 14.584], [6.292, 9.174, 18.843], [4.294, 5.368, 15.814], [7.171, 2.167, 22.755], [3.29, 2.164, 24.219], [3.292, 5.668, 24.22], [0.484, 5.665, 24.275], [9.837, 7.415, 23.854], [2.344, 0.319, 18.837], [9.015, 7.389, 20.197], [3.334, 7.412, 22.264], [2.238, 2.302, 20.541], [10.249, 0.233, 18.465], [8.582, 3.915, 22.272], [7.172, 5.667, 22.757], [5.731, 9.168, 24.276], [6.171, 2.082, 18.692], [10.286, 0.889, 15.651], [4.777, 2.194, 20.206], [0.004, 3.156, 17.458], [0.457, 0.218, 13.854], [10.015, 9.188, 20.454], [9.05, 3.813, 13.595], [4.451, 10.122, 15.552], [6.688, 2.187, 15.038], [1.058, 1.941, 18.835], [6.931, 8.901, 16.896], [2.582, 4.44, 18.398], [6.884, 5.696, 16.998], [9.816, 5.882, 11.308], [9.667, 5.511, 17.117], [0.246, 2.344, 13.394], [7.409, 0.505, 15.429], [3.116, 0.264, 16.799], [10.419, 4.797, 12.632], [2.33, 1.046, 14.992], [1.953, 6.447, 15.02], [1.1, 8.128, 15.533], [1.748, 9.212, 14.065], [1.109, 2.441, 15.657], [2.238, 9.086, 20.645], [2.503, 2.205, 17.231], [5.147, 4.018, 18.598], [3.438, 10.46, 13.748], [9.113, 10.107, 13.296], [6.206, 9.4, 15.1], [8.128, 7.162, 16.59], [8.973, 10.351, 16.648]]}, "run_times": ["melt and quench of 2 cells with the learned potential PET-MAD, 64 runs (174 atoms): 2,165 to 7,647 s each on 4 vCPUs (AMD EPYC, Intel Xeon).", "r²SCAN relaxation, 128 runs (174 atoms): 92 to 1,336 s each on 16 vCPUs (AMD EPYC, Intel Xeon).", "HSE06 single point, 4 runs (174 atoms): 486 to 856 s each on 16 vCPUs (AMD EPYC, Intel Xeon)."]}